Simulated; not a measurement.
{"formula": "InZr5S8", "space_group": "C2/m", "property": "relaxed structure and formation energy", "method": {"name": "r²SCAN", "program": "dft", "known_error": "On compounds other than oxides and halides in our tests, it missed measured formation enthalpies by 0.06 eV per atom and volumes by 1.6% on average. Its competing phases and elements may have used any of our builds. Put on one zero, their energies agreed within 0.13 meV per atom in nine of ten, but about one magnetic run in fifty ended in another state."}, "notes": ["A learned potential took the relaxation's first steps, and DFT finished it. No distortion of lower symmetry was looked for, except any that an order of spins or orbitals brings, so the crystal may be unstable against one.", "The hull is built from a list of measured and predicted phases of these elements, in the same method. Most of those were relaxed by a learned potential and then loosely by DFT, which in a few left the potential's cell as it was.", "In our tests the cohesive energies of 22 transition metals missed by 0.4 eV per atom on average, and a compound carries its elements' errors in proportion.", "The states at the Fermi level are averaged over about 0.1 eV.", "A label such as Zr1 counts that element's sites, in the structure's order.", "The formation energy is relative to tetragonal In, ω-Zr (lower in r²SCAN than its usual form) and orthorhombic S₈.", "This is the lowest state found from eight collinear starts."], "caution": "Some of these results are doubtful; see the notes after them.", "values": {"formation_energy_eV_per_atom": -1.663, "energy_above_hull_meV_per_atom": 59, "cohesive_energy_eV_per_atom": 5.56, "band_gap_eV": 0.0, "states_at_fermi_level_per_eV_per_atom": 0.54, "unenhanced_sommerfeld_coefficient_mJ_per_K2_per_mol_of_atoms": 1.28, "density_g_per_cm3": 4.44, "volume_Å3_per_atom": 22.09, "magnetic_order": "none", "kind_of_order_is_decided_in_this_method": false, "dimensions_of_bonding": 3, "is_polar": false, "nearest_neighbours_Å": {"Zr–S": 2.55, "In–S": 3.51}, "neighbours": {"In": "10 S (4 at 3.51, 4 at 3.62 and 2 at 3.77 Å) and 2 In at 3.61 Å", "Zr1": "6 S (4 at 2.57 and 2 at 2.59 Å) [ZrS₆ octahedron]", "Zr2": "6 S at 2.57 to 2.64 Å and 1 Zr at 3.28 Å [ZrS₆ octahedron, angles 85 to 93°]", "Zr3": "6 S at 2.55 to 2.65 Å and 3 Zr (1 at 3.28 and 2 at 3.44 Å) [ZrS₆ octahedron, angles 85 to 95°]", "S1": "4 Zr (2 at 2.57, 1 at 2.61 and 1 at 2.62 Å) and 1 In at 3.77 Å", "S2": "5 Zr (1 at 2.60, 2 at 2.64 and 2 at 2.65 Å)", "S3 and S4": "3 Zr at 2.55 to 2.59 Å and 2 In at 3.51 to 3.62 Å"}, "lowest_mixture_of_other_formulas": [{"formula": "Zr5S8", "space_group": "R-3m", "share_of_atoms": 0.929, "formation_energy_eV_per_atom": -1.854, "structure_is_by_analogy": true}, {"formula": "In", "share_of_atoms": 0.071}], "energy_above_that_mixture_meV_per_atom": 59}, "structure": {"cell": {"a": 18.673, "b": 3.615, "c": 9.448, "beta": 104.11}, "sites": [["In", "2a", 0, 0, 0], ["Zr", "2d", 0, 0.5, 0.5], ["Zr", "4i", 0.1653, 0, 0.4912], ["Zr", "4i", 0.2062, 0, 0.8486], ["S", "4i", 0.076, 0, 0.6647], ["S", "4i", 0.2594, 0, 0.3288], ["S", "4i", 0.339, 0, 0.0017], ["S", "4i", 0.4114, 0, 0.6723]], "relaxed_in": "r²SCAN", "before_relaxation": {"source": "a guess, made by putting other elements into another crystal's structure, and relaxing or resizing it with learned potentials", "space_group": "C2/m", "cell": {"a": 18.678, "b": 3.607, "c": 9.46, "beta": 104.41}, "sites": [["In", "2a", 0, 0, 0], ["Zr", "2d", 0, 0.5, 0.5], ["Zr", "4i", 0.1645, 0, 0.4906], ["Zr", "4i", 0.207, 0, 0.8486], ["S", "4i", 0.076, 0, 0.6646], ["S", "4i", 0.2598, 0, 0.3291], ["S", "4i", 0.3394, 0, 0.0042], ["S", "4i", 0.4128, 0, 0.6734]]}}, "notes_on_the_results": {"notes": ["Through its 10 S, In shares faces with 2 In and 2 Zr, edges with 6 Zr, and corners with 14 Zr. Through its 6 S, Zr1 shares edges with 4 In and 6 Zr, and corners with 4 Zr (Zr–S–Zr 133°). Through its 6 S, Zr2 shares a face with 1 Zr, edges with 1 In and 6 Zr, and corners with 3 In and 4 Zr (Zr–S–Zr 133 to 135°). Through its 6 S, Zr3 shares faces with 1 In and 1 Zr, edges with 4 Zr, and corners with 4 In and 6 Zr (Zr–S–Zr 133 to 135°).", "Another structure of this formula, one built by analogy with a form of InTi₅S₈, in space group Cm, lies 3 meV per atom below the crystal, which counts as a tie, and has nearly the same volume.", "The relaxed crystal is itself among the listed phases, one built by analogy with a form of InTi₅S₈.", "The magnetic order is undecided, since the lowest states are too close to rank with confidence. One of them has a net moment of 0.5 μB per formula unit, and the values are for another."]}, "run_times": {"relaxation_and_ground_state": ["The learned potential PET-MAD, first guess at the structure, which DFT may not use (14 atoms): 10 s on 4 vCPUs (AMD EPYC).", "r²SCAN single point, 4 runs (14 atoms): from 11 s (120 k-points, light settings) to 17 s (40 k-points, spin-polarised) on 4 vCPUs (AMD EPYC), summing to 54 s.", "r²SCAN single point, 8 runs (spin-polarised, light settings): from 10 s (14 atoms, 120 k-points) to 43 s (28 atoms, 60 k-points) on 16 vCPUs (AMD EPYC), summing to 3.2 min.", "r²SCAN relaxation, 3 runs (14 atoms): from 22 s (360 k-points, 4 steps) to 73 s (144 k-points, spin-polarised, 7 steps) on 16 vCPUs (AMD EPYC), summing to 2.8 min.", "r²SCAN single point with band energies (14 atoms, 192 k-points, bands at 204 k-points): 18 s on 16 vCPUs (AMD EPYC).", "Together these used 1.8 vCPU-hours."]}}